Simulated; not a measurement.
{"formula": "C8H8CdN6S2", "space_group": "P2_1/c", "property": "effective masses", "method": {"name": "r²SCAN+rVV10 without spin–orbit coupling or phonons, as the bare bands' conductivity masses, averaged over each edge's carriers at 300 K", "program": "The DFT code and BoltzTraP2 26.3.1", "known_error": "We have no test on bands as narrow as its holes', whose masses depend strongly on the functional, and whose real carriers often hop as small polarons, while in our tests the electrons' masses of 12 semiconductors were 8% off HSE06's."}, "notes": ["A carrier's mass is the harmonic mean over directions.", "The distance to the next band is the least at one k-point, among the states within 0.1 eV of the edge.", "Values are capped at 50 mₑ. A heavier mass is only rough, and the interpolation's noise can make it far too light.", "Coordinates of k are in the reciprocal axes of the conventional cell.", "The remaining notes are on the crystal's structure and ground state.", "The gap in r²SCAN+rVV10 is typically 20 to 30% too narrow, by our tests."], "structure": {"cell": {"a": 7.689, "b": 5.641, "c": 14.198, "beta": 107.77}, "sites": [["Cd", "2a", 0, 0, 0], ["C", "4e", 0.0833, -0.0015, 0.3972], ["C", "4e", 0.3555, 0.6881, 0.134], ["C", "4e", 0.4365, 0.0322, 0.0945], ["C", "4e", 0.4585, 0.199, 0.3282], ["N", "4e", 0.1196, 0.1746, 0.4429], ["N", "4e", 0.2915, 0.6031, 0.5857], ["N", "4e", 0.4108, 0.082, 0.854], ["H", "4e", 0.2647, 0.5455, 0.1378], ["H", "4e", 0.2821, 0.0166, 0.8393], ["H", "4e", 0.3583, 0.0744, 0.2863], ["H", "4e", 0.4342, 0.2085, 0.0647], ["S", "4e", 0.0294, 0.7448, 0.8323]], "relaxed_in": "r²SCAN+rVV10", "starting_structure": "a measured one from the Crystallography Open Database"}, "values": {"electron_mass_mₑ": 2.9, "electron_masses_by_direction_mₑ": {"at 5° from the normal to the bc plane": 1.8, "at 5° from c": 3.2, "along b": 5.5}, "electron_density_of_states_mass_mₑ": 2.8, "effective_density_of_conduction_states_at_300_K_per_cm3": 1.2e+20, "conduction_bottom_at": "zone-boundary point k = (0.5, 0, 0)", "distance_to_the_next_conduction_band_eV": 0.0, "hole_mass_mₑ": 3.7, "hole_masses_by_direction_mₑ": {"along c": 1.4, "along b": 10, "normal to the bc plane": "over 50"}, "hole_density_of_states_mass_mₑ": 7.3, "effective_density_of_valence_states_at_300_K_per_cm3": 5e+20, "valence_top_at": "Γ", "distance_to_the_next_valence_band_eV": 0.02}, "ground_state": {"method": "r²SCAN+rVV10", "program": "dft", "energy_above_hull_meV_per_atom": 196, "magnetic_order": "none"}, "notes_on_the_results": {"notes": ["Holes, whose edge lies at Γ: 1.41 mₑ along c, 10.2 along b and 150 normal to the bc plane, with a harmonic mean of 3.68. Their density-of-states mass, with all bands and valleys, is 7.33 mₑ. At the edge's own wavevector, the next band lies 0.19 eV lower. Among the states within 0.1 eV of the edge, that vertical distance falls to about 0.02 eV.", "The remaining notes are on the crystal's structure and ground state.", "Its volume ends 6% smaller than in the measured structure from which it began. The calculation leaves out thermal and zero-point expansion."]}, "run_times": {"this_property": ["r²SCAN+rVV10 single point with band energies, 6 runs (50 atoms, 18 k-points): from 12 s (bands at 1 k-point) to 60 s (bands at 234 k-points) on 16 vCPUs (AMD EPYC), summing to 4.2 min.", "BoltzTraP2, band interpolation and Boltzmann transport (50 atoms, 16 bands, 494 irreducible k-points): 5 s on 4 vCPUs (Intel Xeon).", "Together these used 67 vCPU-minutes."]}}